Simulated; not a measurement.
{"material": "amorphous W₅₀N₃₀Si₂₀", "nominal_atomic_percent": {"N": 30, "Si": 20, "W": 50}, "how_its_cells_were_made": "The learned potential PET-MAD-S 1.6 cooled 6 melts of about 100 atoms (starting temperature 3500 to 3900 K) at 76 to 87 K/ps, with its pressure corrected to DFT's, to 45% of their starting temperature, and then to 300 K in a few ps. VASP, in r²SCAN at one k-point, without spin, then relaxed each glass's atoms and volume at 0 K. Springs keep nitrogen atoms from pairing while a cell is hot, so a real melt might lose that nitrogen as gas. So fast a quench leaves more disorder than a real glass has, and the composition may really crystallise or unmix. A quench can leave far fewer Si–N bonds than a sputtered film has.", "cell": "Number 4 of 6. One cell's values scatter about the glass's.", "atoms_in_the_cell": {"N": 30, "Si": 20, "W": 50}, "structure": {"method": "A learned potential's quench, relaxed in r²SCAN by VASP.", "cubic_cell_side_angstrom": 11.129, "positions_angstrom": {"N": [[10.76, 0.0, 2.91], [8.66, 9.4, 2.18], [1.39, 3.43, 3.37], [6.0, 2.31, 5.34], [0.6, 8.57, 7.88], [3.1, 5.72, 3.53], [8.07, 8.4, 4.93], [10.48, 4.7, 4.88], [0.51, 0.94, 0.49], [5.54, 9.04, 6.07], [2.25, 0.57, 3.55], [10.42, 7.15, 6.15], [1.58, 4.6, 7.73], [0.84, 7.89, 3.46], [6.29, 6.23, 5.03], [9.15, 10.22, 10.03], [4.68, 4.13, 6.61], [9.83, 3.46, 7.38], [10.61, 6.01, 1.39], [3.09, 1.88, 6.45], [7.84, 10.56, 6.67], [10.34, 2.91, 2.27], [9.11, 4.81, 10.14], [2.16, 5.19, 1.11], [5.38, 1.02, 2.89], [8.6, 7.97, 8.14], [7.87, 5.37, 7.35], [7.9, 0.03, 4.01], [8.39, 5.1, 2.89], [8.25, 7.43, 0.03]], "Si": [[2.86, 7.23, 6.09], [8.26, 2.63, 7.57], [5.2, 10.14, 0.61], [7.73, 8.01, 1.62], [8.13, 1.58, 0.51], [0.82, 7.14, 10.29], [10.67, 2.04, 8.57], [8.69, 9.6, 3.94], [8.92, 4.23, 4.31], [5.71, 8.8, 9.68], [2.92, 10.53, 7.38], [0.2, 3.25, 4.62], [4.01, 9.53, 5.28], [5.67, 6.61, 8.67], [3.04, 4.0, 3.39], [0.65, 9.18, 0.46], [3.52, 2.23, 9.78], [10.72, 10.55, 4.74], [6.38, 8.02, 4.84], [5.54, 4.33, 1.39]], "W": [[1.36, 9.84, 2.83], [4.45, 5.44, 5.03], [3.89, 6.18, 1.52], [10.7, 4.65, 8.97], [6.1, 6.74, 0.04], [4.97, 2.03, 7.04], [6.54, 6.0, 2.98], [4.74, 4.54, 10.19], [1.2, 7.03, 1.73], [0.65, 8.28, 5.4], [10.65, 1.55, 6.13], [7.37, 3.89, 10.78], [1.91, 9.35, 9.33], [6.0, 10.54, 7.56], [0.96, 1.55, 2.32], [0.17, 10.39, 7.28], [0.98, 2.58, 10.6], [1.88, 2.74, 7.88], [8.79, 5.69, 1.05], [6.89, 4.22, 5.62], [6.97, 11.03, 2.18], [10.97, 11.11, 10.01], [2.67, 0.4, 0.48], [4.25, 10.98, 9.55], [7.59, 1.16, 5.62], [5.27, 1.55, 0.79], [6.53, 1.85, 9.38], [3.96, 10.7, 2.83], [1.99, 4.96, 10.17], [7.19, 10.72, 10.32], [3.57, 5.41, 7.76], [1.92, 0.75, 5.51], [3.19, 3.33, 0.99], [9.74, 10.84, 1.15], [5.34, 2.9, 3.51], [3.17, 8.77, 0.83], [8.19, 6.4, 9.32], [6.24, 4.28, 8.06], [9.35, 1.59, 3.36], [1.06, 6.63, 7.81], [9.09, 8.94, 6.64], [3.49, 7.16, 9.92], [5.41, 8.42, 2.51], [3.09, 7.79, 3.68], [10.21, 8.58, 9.29], [9.62, 5.43, 6.63], [4.24, 8.45, 7.75], [8.81, 0.29, 8.2], [0.4, 4.2, 1.52], [7.55, 3.27, 2.32]]}}, "density": {"method": "The volume that VASP's r²SCAN gave after the learned potential's quench.", "known_error": "Against 31 measured amorphous metals it was 3% high on average, and its root-mean-square error in a change was 9%.", "g_per_cm3": 12.3}, "resistivity": {"method": "Calculated by the Kubo–Greenwood formula, in r²SCAN without spin, by our plane-wave PAW DFT code, at 500 eV on a shifted 3×3×3 mesh. The formula's delta function is broadened to a half-width of 0.1 eV at 1/e of its height. The conductivity is averaged over the axes. The structure is VASP's relaxed one, with no thermal motion, so the temperature enters only by the Fermi function. Spin–orbit coupling, localisation beyond the cell, and a real sample's impurities, voids and surfaces are left out.", "known_error": "It narrowly missed our bar on 93 measured amorphous metals with under 40% of Mn, Fe and Co. It was about 10% low on average, and the root-mean-square error of the logarithm was 26% (32% among films), against 53% for one constant. By a split made afterwards, the 71 that are based on transition metals give 21% against 28%, with 83% of clearly different pairs in the right order, where our bar is 85%. All ten that measure over 300 µΩ cm came out at 0.4 to 0.7 of that. Only one of the 93 held nitrogen, and none was a boride or phosphide of an early transition metal.", "cautions": ["Some of these results are doubtful; see the notes after them."], "at_300_k_microohm_cm": 287.0, "at_other_broadenings_microohm_cm": {"0.05 eV": 353.0, "0.2 eV": 271.0, "0.4 eV": 248.0}, "notes_on_the_results": {"cautions": ["In this cell, the program found no broadening at which the conductivity is level at 300 K.", "Halving or doubling the broadening changes it by over a fifth, so it isn't converged.", "The ten checked alloys that were calculated at over 200 µΩ cm came out at 0.5 to 1.4 of their measured values, and mostly too low."]}}, "density_of_states": {"method": "Our sums over the same levels, in r²SCAN without spin, by our plane-wave PAW DFT code, each broadened by exp(−x²/s²) with s = 0.15 eV, and counting both spins.", "known_error": "It wasn't checked against measurements. A measured Sommerfeld coefficient is larger than the bare one, by the electrons' coupling to vibrations and spins.", "at_the_fermi_level_per_ev_and_atom": 0.39}, "run_times": ["r²SCAN ground state and Kubo–Greenwood sums in our DFT code (100 atoms): 171 s on 16 vCPUs (AMD EPYC)."]}